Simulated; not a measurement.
{"formula": "Zn5Ga2Al12", "space_group": "Immm", "property": "electric field gradients and quadrupole couplings", "method": {"name": "r²SCAN", "program": "dft", "known_error": "In our tests on 74 crystals, 83 quadrupole couplings of various elements lay typically 10% from the measured ones, and within 25% four times in five, though small ones can be far off."}, "notes": ["The gradients are for atoms at rest. Vzz is the tensor's principal value of largest size. A coupling is the size of eQVzz/h, for the isotope's tabulated quadrupole moment Q (Stone, IAEA, INDC(NDS)-0833, 2021). A site's number counts its element's sites in the structure's order."], "caution": "Some of these results are doubtful; see the notes after them.", "structure": {"cell": {"a": 3.955, "b": 7.935, "c": 19.7}, "sites": [["Zn", "2a", 0, 0, 0], ["Zn", "4i", 0, 0, 0.1997], ["Zn", "4j", 0.5, 0, 0.3008], ["Ga", "4h", 0, 0.2349, 0.5], ["Al", "4i", 0, 0, 0.4014], ["Al", "4j", 0.5, 0, 0.0985], ["Al", "8l", 0, 0.2513, 0.0981], ["Al", "8l", 0, 0.2513, 0.2997]], "relaxed_in": "r²SCAN", "starting_structure": "a calculated one from the Alexandria database"}, "values": {"sites": {"Zn1": {"Vzz_1e21_V_per_m2": -2.2, "asymmetry": 0.31, "isotope": "67Zn", "quadrupole_coupling_size_MHz": 6.49, "highest_NQR_line_MHz": 1.91}, "Zn2": {"Vzz_1e21_V_per_m2": -0.6, "asymmetry": 0.6, "isotope": "67Zn", "quadrupole_coupling_size_MHz": 1.77, "highest_NQR_line_MHz": 0.499}, "Zn3": {"Vzz_1e21_V_per_m2": -0.58, "asymmetry": 0.76, "isotope": "67Zn", "quadrupole_coupling_size_MHz": 1.71, "highest_NQR_line_MHz": 0.471}, "Ga": {"Vzz_1e21_V_per_m2": -2.64, "asymmetry": 0.28, "isotope": "69Ga", "quadrupole_coupling_size_MHz": 10.9, "highest_NQR_line_MHz": 5.54}, "Al1": {"Vzz_1e21_V_per_m2": -0.75, "asymmetry": 0.07, "Vzz_axis": "along b", "isotope": "27Al", "quadrupole_coupling_size_MHz": 2.65, "highest_NQR_line_MHz": 0.795}, "Al2": {"Vzz_1e21_V_per_m2": 0.55, "asymmetry": 0.95, "Vzz_axis": "along c", "isotope": "27Al", "quadrupole_coupling_size_MHz": 1.96, "highest_NQR_line_MHz": 0.522}, "Al3": {"Vzz_1e21_V_per_m2": -0.74, "asymmetry": 0.64, "Vzz_axis": "along a", "isotope": "27Al", "quadrupole_coupling_size_MHz": 2.63, "highest_NQR_line_MHz": 0.739}, "Al4": {"Vzz_1e21_V_per_m2": -0.68, "asymmetry": 0.74, "Vzz_axis": "along c", "isotope": "27Al", "quadrupole_coupling_size_MHz": 2.4, "highest_NQR_line_MHz": 0.663}}}, "ground_state": {"method": "r²SCAN", "program": "dft", "energy_above_hull_meV_per_atom": 72, "magnetic_order": "none"}, "notes_on_the_results": {"notes": ["At Al1, a coarser mesh of k-points changes the gradient by 7%.", "At Al2, a coarser mesh of k-points changes the gradient by 11%.", "By Löwdin's projections, Al1's p orbital along the axis of Vzz holds 0.68 electrons, and the two across it 0.73 each on average; Al3's p orbital along the axis of Vzz holds 0.68 electrons, and the two across it 0.75 each on average; Al4's p orbital along the axis of Vzz holds 0.79 electrons, and the two across it 0.87 each on average. These counts move charge from anions to cations, so they compare only between sites with like neighbours, and to about 0.03 electron. In our tests an imbalance of under 0.2 electron followed the gradient poorly.", "At Zn1, Zn2, Zn3 and Ga, a coarser mesh of k-points may change the gradient by up to a quarter, or by 0.04 × 10²¹ V/m² where it is small.", "Where the asymmetry is near 1, Vzz's sign and axis say little."]}, "run_times": {"this_property": ["r²SCAN single point with electric field gradients, 2 runs (19 atoms): 13 s (320 k-points) and 20 s (640 k-points) on 16 vCPUs (AMD EPYC).", "r²SCAN single point (19 atoms, 320 k-points): 19 s on 16 vCPUs (AMD EPYC).", "Together these used 14 vCPU-minutes."]}}